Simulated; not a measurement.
{"formula": "Sc2Mg2CuAu2Zn", "space_group": "P-4m2", "property": "electric field gradients and quadrupole couplings", "method": {"name": "r²SCAN", "program": "dft", "known_error": "These runs use's own PAW data, which differ from the ground state's."}, "notes": ["The gradients are for atoms at rest. Vzz is the tensor's principal value of largest size. A coupling is the size of eQVzz/h, for the isotope's tabulated quadrupole moment Q (Stone, IAEA, INDC(NDS)-0833, 2021). A site's number counts its element's sites in the structure's order.", "Spin–orbit coupling is left out, which can move the gradients at and beside Au. In our tests it moved some heavy elements' by next to nothing, and Bi's in Bi₂Se₃ by over half."], "caution": "Some of these results are doubtful; see the notes after them.", "structure": {"cell": {"a": 4.621, "c": 6.576}, "sites": [["Sc", "2g", 0, 0.5, 0.245], ["Mg", "2g", 0, 0.5, 0.7536], ["Cu", "1a", 0, 0, 0], ["Au", "1b", 0.5, 0.5, 0], ["Au", "1d", 0, 0, 0.5], ["Zn", "1c", 0.5, 0.5, 0.5]], "relaxed_in": "r²SCAN", "starting_structure": "a calculated one from the Open Quantum Materials Database"}, "values": {"sites": {"Sc": {"Vzz_1e21_V_per_m2": -0.13, "asymmetry": 0.29, "isotope": "45Sc", "quadrupole_coupling_size_MHz": 0.702, "highest_NQR_line_MHz": 0.149}, "Mg": {"Vzz_1e21_V_per_m2": -0.1, "asymmetry": 0.77, "isotope": "25Mg", "quadrupole_coupling_size_MHz": 0.466, "highest_NQR_line_MHz": 0.128}, "Cu": {"Vzz_1e21_V_per_m2": 0.14, "asymmetry": 0.0, "isotope": "63Cu", "quadrupole_coupling_size_MHz": 0.77, "highest_NQR_line_MHz": 0.385}, "Au1": {"Vzz_1e21_V_per_m2": -2.06, "asymmetry": 0.0, "Vzz_axis": "along c", "isotope": "197Au", "quadrupole_coupling_size_MHz": 27.2, "highest_NQR_line_MHz": 13.6}, "Au2": {"Vzz_1e21_V_per_m2": 1.13, "asymmetry": 0.0, "Vzz_axis": "along c", "isotope": "197Au", "quadrupole_coupling_size_MHz": 14.9, "highest_NQR_line_MHz": 7.45}, "Zn": {"Vzz_1e21_V_per_m2": -0.06, "asymmetry": 0.0, "isotope": "67Zn", "quadrupole_coupling_size_MHz": 0.18, "highest_NQR_line_MHz": 0.054}}}, "ground_state": {"method": "r²SCAN", "program": "dft", "energy_above_hull_meV_per_atom": 17, "magnetic_order": "none"}, "notes_on_the_results": {"notes": ["At Au2, a coarser mesh of k-points changes the gradient by 10%.", "By Löwdin's projections in the DFT code, Au1's d orbitals hold 9.66 electrons, and dxy + dx²−y² − (dxz + dyz)/2 − dz² is 0.00, with z along the axis of Vzz; Au2's d orbitals hold 9.68 electrons, and dxy + dx²−y² − (dxz + dyz)/2 − dz² is 0.00, with z along the axis of Vzz. These counts move charge from anions to cations, so they compare only between sites with like neighbours, and to about 0.03 electron. A positive imbalance makes Vzz more positive, but uneven p orbitals, which aren't counted, often outweigh it.", "The gradient at Au1 and Au2 is less sure than the known error says. Those of linear gold(I) were 11 to 38% too small, and those of square-planar gold(III) up to 1.9 mm/s off, most of all where the measured one is near zero.", "At Sc, Mg, Cu and Zn, a coarser mesh of k-points may change the gradient by up to a quarter, or by 0.04 × 10²¹ V/m² where it is small."]}, "run_times": {"this_property": ["r²SCAN single point with electric field gradients (8 atoms, 2,916 k-points): 70 s on 4 vCPUs (Intel Xeon).", "r²SCAN single point with electric field gradients on a coarser k-mesh as a check (8 atoms, 1,372 k-points): 38 s on 4 vCPUs (Intel Xeon).", "r²SCAN single point (8 atoms, 640 k-points): 38 s on 4 vCPUs (AMD EPYC).", "Together these used 9.7 vCPU-minutes."]}}